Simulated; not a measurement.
{"series": "C adatoms on faces of Ni", "what_changes": "the face", "about": "These values are gathered from the members' own records, and the series may have further members that aren't given here. A pair of members is compared in the methods that have both. The methods disagree on it if two put it in opposite orders, each by more than any stated margin, and it's otherwise too close to tell if one is within that margin. Signs are counted likewise. A percentage is null where the mean size is within the margin. Agreement between methods doesn't show that they're right.", "quantities": [{"quantity": "adsorption energy, in eV", "methods_and_checks": ["Plane-wave PAW in the DFT code. Sites and paths were searched on a learned potential that was corrected to each member's first method, and were converged in every semilocal one, while any hybrid's values are single points. An adsorption energy is from the clean slab and the free atom, and is negative where the atom binds. Against 26 measured adsorption energies of metal atoms, nearly all on metals, r²SCAN+rVV10's median error is 26% (0.53 eV; always guessing the measured median gives 15%), and it binds too strongly in 21. That misses our mark of 10%."], "members": [{"member": "Ni(100)", "RPBE": -7.664, "r²SCAN+rVV10": -8.022}, {"member": "Ni(111)", "RPBE": -6.419, "r²SCAN+rVV10": -6.657}], "agreement": {"margin": 0.02, "r²SCAN+rVV10 against RPBE": {"on_each_member's_sign": {"agree": 2, "disagree": 0}, "on_each_pair's_order": {"agree": 1, "disagree": 0}, "mean_difference": -0.298, "mean_absolute_difference_as_percent_of_the_mean_size": 4.2, "mean_absolute_difference_in_changes_between_members_as_percent_of_their_mean_size": 9.6}}}]}